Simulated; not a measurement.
{"formula": "Pd6AuBi3", "space_group": "C2/m", "property": "electric field gradients and quadrupole couplings", "method": {"name": "r²SCAN", "program": "our DFT code", "known_error": "These runs use's own PAW data, which differ from the ground state's."}, "notes": ["Spin–orbit coupling is left out, which can move the gradients at and beside Au and Bi. In our tests it moved some heavy elements' by next to nothing, and Bi's in Bi₂Se₃ by over half."], "caution": "Some of these results are doubtful; see the notes after them.", "structure": {"cell": {"a": 14.296, "b": 5.869, "c": 4.734, "beta": 92.08}, "sites": [["Pd", "4i", 0.3187, 0, 0.2483], ["Pd", "8j", 0.1408, 0.2536, 0.2439], ["Au", "2a", 0, 0, 0], ["Bi", "2d", 0, 0.5, 0.5], ["Bi", "4i", 0.1839, 0, 0.741]], "relaxed_in": "r²SCAN", "starting_structure": "a calculated one from the Alexandria database"}, "values": {"sites": {"Pd1": {"Vzz_1e21_V_per_m2": -4.58, "asymmetry": 0.74, "isotope": "105Pd", "quadrupole_coupling_size_MHz": 73.0, "highest_NQR_line_MHz": 20.2}, "Pd2": {"Vzz_1e21_V_per_m2": 4.24, "asymmetry": 0.83, "isotope": "105Pd", "quadrupole_coupling_size_MHz": 67.7, "highest_NQR_line_MHz": 18.4}, "Au": {"Vzz_1e21_V_per_m2": -24.1, "asymmetry": 0.76, "isotope": "197Au", "quadrupole_coupling_size_MHz": 319, "highest_NQR_line_MHz": 174}, "Bi1": {"Vzz_1e21_V_per_m2": -45.9, "asymmetry": 0.28, "Vzz_axis": "at 35° to its shortest bond (to Pd)", "isotope": "209Bi", "quadrupole_coupling_size_MHz": 468, "highest_NQR_line_MHz": 77.6}, "Bi2": {"Vzz_1e21_V_per_m2": 14.1, "asymmetry": 0.26, "Vzz_axis": "towards a neighbouring Au", "isotope": "209Bi", "quadrupole_coupling_size_MHz": 144, "highest_NQR_line_MHz": 23.9}}}, "ground_state": {"method": "r²SCAN", "program": "our DFT code", "energy_above_hull_meV_per_atom": 92, "magnetic_order": "none"}, "notes_on_the_results": {"notes": ["The gradients are for atoms at rest. Vzz is the tensor's principal value of largest size. A coupling is the size of eQVzz/h, for the isotope's tabulated quadrupole moment Q (Stone, IAEA, INDC(NDS)-0833, 2021, and for Bi arXiv:2503.19488). A site's number counts its element's sites in the structure's order.", "By Löwdin's projections in our DFT code, Bi1's p orbital along the axis of Vzz holds 1.11 electrons, and the two across it 0.96 each on average; Bi2's p orbital along the axis of Vzz holds 1.04 electrons, and the two across it 1.07 each on average. These counts move charge from anions to cations, so they compare only between sites with like neighbours, and to about 0.03 electron. In our tests an imbalance of under 0.2 electron followed the gradient poorly.", "The gradient at Pd1 and Pd2 is what is left of large parts that cancel. In our repeats of gradients over 0.3 × 10²¹ V/m² that passed our other checks, our DFT code's and VASP's sizes differed by over a quarter at 3 of 36 sites of Pd.", "The gradient at Au is less sure than the known error says. Those of linear gold(I) were 11 to 38% too small, and those of square-planar gold(III) up to 1.9 mm/s off, most of all where the measured one is near zero.", "At Pd1, Pd2 and Au, a coarser mesh of k-points may change the gradient by up to a quarter, or by 0.04 × 10²¹ V/m² where it is small.", "Where the asymmetry is near 1, Vzz's sign and axis say little."]}, "run_times": {"this_property": ["Our DFT code, r²SCAN single point with electric field gradients (10 atoms, 2,080 k-points): 25 s on 16 vCPUs (AMD EPYC).", "Our DFT code, r²SCAN single point with electric field gradients on a coarser k-mesh as a check (10 atoms, 1,008 k-points): 29 s on 16 vCPUs (Intel Xeon).", "Our DFT code, r²SCAN single point (10 atoms, 480 k-points): 15 s on 16 vCPUs (AMD EPYC).", "Together these used 18 vCPU-minutes."]}}